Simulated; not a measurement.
{"formula": "Rb2SnCl6", "space_group": "Fm-3m", "property": "phonon spectrum", "method": {"name": "harmonic phonons by finite displacements in r²SCAN+rVV10", "program": "The DFT code for the forces and phonopy 4.13 for the interpolation, with our own scripts for the force constants and sums", "known_error": "In our tests of r²SCAN on insulators without moments, the highest optical frequency at Γ, without any longitudinal shift, was typically 1.3% from the measured one (91 crystals) and the entropy at 298 K 1.2% (62), with nine in ten within about 6 and 4%, but one soft polar mode was 30% too low."}, "notes": ["The force constants are from frozen waves at 6 distinct wavevectors, on a superlattice that is at least 20 Å across.", "The LO–TO splitting is from Born charges and ε∞ found by perturbation theory with r²SCAN.", "The optical frequencies at Γ are without the shift of the longitudinal modes.", "The sums over the modes are given whether or not the crystal survives to each temperature, and leave out anharmonicity and thermal expansion.", "An instability between the calculated wavevectors could be missed, as could a weak one to a uniform strain.", "The Debye temperature is that of a Debye spectrum with the same mean frequency, and can lie far from the usual one, which rests on the sound waves.", "The dispersion's lines are in the reciprocal axes of the conventional cell, and run from Γ up to the wave that doubles the primitive cell. A point with * is interpolated, which is least sure for the lowest branches, and can make a real mode imaginary. At ζ = 0 the longitudinal modes have their shift for that direction.", "The values leave out spin–orbit coupling.", "The remaining notes are on the crystal's structure and ground state.", "The gap of a halide in r²SCAN+rVV10 is typically 25 to 35% too narrow, by our tests."], "values": {"has_imaginary_modes": false, "highest_frequency_cm-1": 338, "optical_frequencies_at_gamma_cm-1": [37, 37, 37, 60, 60, 60, 68, 68, 68, 116, 116, 116, 166, 166, 166, 169, 169, 169, 241, 241, 311, 311, 311, 315], "highest_longitudinal_frequency_at_gamma_cm-1": 334, "frequencies_at_zone_boundary_cm-1": {"L": [33, 33, 49, 49, 60, 61, 67, 67, 71, 71, 72, 73, 107, 123, 123, 160, 160, 163, 163, 167, 181, 254, 254, 303, 303, 309, 338], "X": [40, 48, 48, 51, 51, 56, 69, 69, 72, 77, 84, 84, 118, 119, 119, 157, 157, 164, 164, 170, 172, 242, 277, 307, 312, 312, 315]}, "dispersion_cm-1": {"(ζ, 0, 0)": {"ζ = 0": [0, 0, 0, 37, 37, 37, 60, 60, 60, 68, 68, 82, 116, 116, 116, 166, 166, 169, 169, 169, 182, 241, 241, 311, 311, 315, 334], "ζ = 1/2": [30, 30, 38, 45, 55, 55, 58, 63, 63, 71, 71, 82, 117, 117, 117, 163, 163, 166, 166, 171, 176, 241, 258, 310, 311, 311, 327], "ζ = 1": [40, 48, 48, 51, 51, 56, 69, 69, 72, 77, 84, 84, 118, 119, 119, 157, 157, 164, 164, 170, 172, 242, 277, 307, 312, 312, 315]}, "(ζ, ζ, 0)": {"ζ = 0": [0, 0, 0, 37, 37, 37, 60, 60, 60, 68, 68, 82, 116, 116, 116, 166, 166, 169, 169, 169, 182, 241, 241, 311, 311, 315, 334], "ζ = 1/2": [31, 43, 51, 53, 57, 58, 63, 64, 67, 71, 73, 79, 112, 118, 123, 160, 162, 164, 164, 170, 177, 252, 254, 303, 309, 312, 331], "ζ = 1": [40, 48, 48, 51, 51, 56, 69, 69, 72, 77, 84, 84, 118, 119, 119, 157, 157, 164, 164, 170, 172, 242, 277, 307, 312, 312, 315]}, "(ζ, ζ, ζ)": {"ζ = 0": [0, 0, 0, 37, 37, 37, 60, 60, 60, 68, 68, 82, 116, 116, 116, 166, 166, 169, 169, 169, 182, 241, 241, 311, 311, 315, 334], "ζ = 1/4*": [22, 22, 44, 48, 48, 50, 60, 61, 61, 70, 70, 82, 112, 119, 119, 162, 162, 167, 167, 169, 181, 247, 247, 308, 308, 312, 336], "ζ = 1/2": [33, 33, 49, 49, 60, 61, 67, 67, 71, 71, 72, 73, 107, 123, 123, 160, 160, 163, 163, 167, 181, 254, 254, 303, 303, 309, 338]}}, "density_of_states": {"bin_width_cm-1": 20, "percent_of_modes": [0, 4, 17, 21, 2, 8, 4, 3, 19, 1, 0, 0, 6, 2, 0, 11, 3]}, "mean_frequency_cm-1": 141, "mean_frequency_by_element_cm-1": {"Rb": 61, "Sn": 161, "Cl": 165}, "debye_temperature_of_the_mean_frequency_K": 271, "widest_gap_cm-1": 59, "branch_groups": [{"branches": 12, "range_cm-1": [0, 84], "kinetic_energy_percent": {"Rb": 50, "Cl": 40, "Sn": 11}}, {"branches": 3, "range_cm-1": [107, 123], "kinetic_energy_percent": {"Cl": 99}}, {"branches": 6, "range_cm-1": [157, 182], "kinetic_energy_percent": {"Cl": 86, "Sn": 14}}, {"branches": 2, "range_cm-1": [241, 277], "kinetic_energy_percent": {"Cl": 99}}, {"branches": 4, "range_cm-1": [303, 338], "kinetic_energy_percent": {"Cl": 78, "Sn": 21}}], "zero_point_energy_meV_per_atom": 26.3, "vibrational_free_energy_meV_per_atom": {"50 K": 25, "100 K": 18, "200 K": -8, "298 K": -45, "600 K": -202, "1000 K": -470}, "vibrational_entropy_J_per_K_mol_atoms": {"50 K": 7.7, "100 K": 17.6, "200 K": 31.7, "298 K": 40.9, "600 K": 57.8, "1000 K": 70.4}, "isochoric_heat_capacity_J_per_K_mol_atoms": {"50 K": 11.1, "100 K": 17.6, "200 K": 22.3, "298 K": 23.7, "600 K": 24.6, "1000 K": 24.8}, "isochoric_specific_heat_at_298_K_J_per_g_K": 0.424, "mean_on_site_force_constant_N_per_m": {"Rb": 20, "Sn": 264, "Cl": 74}, "rms_displacement_along_one_axis_at_298_K_Å": {"Rb": 0.173, "Sn": 0.124, "Cl": 0.166}, "rms_displacement_along_one_axis_at_0_K_Å": {"Rb": 0.059, "Sn": 0.041, "Cl": 0.066}}, "measured": ["The measured standard entropy is 41.96 J/(K·mol of atoms), at 298.15 K (assessed by Parker et al., Journal of Physical and Chemical Reference Data, 1987).", "The measured highest Raman-active phonon that isn't an LO mode is 318 cm⁻¹, at room temperature, by Raman spectroscopy, on small crystals (Nunes, thesis, 2025).", "A measured entropy includes any share of the spins and of the conduction electrons, and what expansion adds, which a value at a fixed volume leaves out.", "A measured frequency includes anharmonicity, which a harmonic one leaves out, and a mode that the measurement doesn't see can lie higher.", "Measured: highest zone-centre phonon 318.2 cm⁻¹ (single crystal, 295 K, Raman).", "Measured: standard entropy 377.6 J/(mol K) (298.15 K, low-temperature calorimetry).", "Measured: standard entropy 377.6 J/(mol K), or 41.96 J/(K·mol of atoms) (298.15 K, low-temperature calorimetry)."], "structure": {"cell": {"a": 10.018}, "sites": [["Rb", "8c", 0.25, 0.25, 0.25], ["Sn", "4a", 0, 0, 0], ["Cl", "24e", 0.2438, 0, 0]], "relaxed_in": "r²SCAN+rVV10", "starting_structure": "a measured one from the Crystallography Open Database"}, "ground_state": {"method": "r²SCAN+rVV10", "program": "dft", "energy_above_hull_meV_per_atom": 0, "magnetic_order": "none"}, "notes_on_the_results": {"notes": ["The zone's boundary is listed only where a wave doubles the cell. The softest mode there has 42% of its kinetic energy on Cl, 29% on Rb and 29% on Sn, and moves the atoms mostly across the wavevector. Sn moves furthest."]}, "run_times": {"this_property": ["r²SCAN+rVV10 single point, 5 runs (9 atoms, 4×4×4 k-mesh): 9 to 26 s each on 4 vCPUs (AMD EPYC), summing to 93 s.", "r²SCAN+rVV10 single point, 18 runs: from 10 s (18 atoms, 32 k-points) to 32 s (36 atoms, 16 k-points) on 16 vCPUs (AMD EPYC), summing to 5.5 min.", "r²SCAN DFPT permittivity and Born charges with their ground state (9 atoms, 4×4×4 k-mesh, further k-points of its own for the field's response): 17 s on 4 vCPUs (AMD EPYC).", "phonopy, phonon spectrum and thermal properties from given force constants (9 atoms): 2 s on 4 vCPUs (Intel Xeon).", "phonopy, phonon density of states from given force constants (9 atoms): 2 s on 4 vCPUs (Intel Xeon).", "phonopy, phonon dispersion from given force constants (9 atoms): 2 s on 4 vCPUs (Intel Xeon).", "Together these used 96 vCPU-minutes."]}}